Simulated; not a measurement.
{"reaction": "Cu(hfac)2(SMe2) → Cu(hfac)2 + Me2S", "what": "Loss of SMe2 from (dimethyl sulfide)bis(hexafluoroacetylacetonato)copper as a neutral molecule, in the gas", "ligands": {"hfac": "hexafluoroacetylacetonato", "SMe2": "dimethyl sulfide"}, "about": "Each species is calculated as one uncharged molecule in vacuum, in its lowest form found, whatever its form in a real solid, liquid or vapour. Molecules are chosen to fill series, and some have never been made.", "series": ["Loss of L from Cu(hfac)2L as a neutral molecule, in the gas"], "method": {"program": "The DFT code, in Gaussian basis sets, with all electrons and scalar relativity (X2C).", "structures": "Shapes, conformers and spins were searched with the learned potential OrbMol-v2. The lowest few of each spin were then relaxed in PBE0-D3(BJ), which also gave the harmonic vibrations. That used x2c-TZVPPall on C and H, and the energies' basis on other atoms.", "energies": "Single points on those structures, each with a search for lower electronic states, in x2c-TZVPPall (quadruple zeta from K on) with added diffuse functions, and with no counterpoise correction. Open shells are unrestricted, and so is a singlet where that lowers it. Each species has the spin that is lowest in ωB97M-V, which is the main method. ωB97M(2) is a double hybrid. Its second-order term can fail badly for a partly filled d shell, above all in the first row.", "thermal_terms": "An ideal gas at 1 bar, of rigid rotors with PBE0-D3(BJ)'s unscaled harmonic vibrations. The entropy of modes under about 100 cm⁻¹ is damped by Grimme's formula. Only one conformer counts, so entropies and free energies of floppy molecules are rough. All the methods share these terms, and the spin–orbit shift.", "charges_and_bond_orders": "Intrinsic charges and spin populations come from the DFT code's own form of intrinsic atomic orbitals, and bond orders are Wiberg–Mayer indices in similar orbitals.", "spin_orbit_coupling": "Only degenerate radicals' first-order lowering is counted, from their PBE0 orbitals, or for a free atom from the DFT code's built-in PBE atom."}, "check_against_measurements": "On 25 measured binding enthalpies of neutral ligands (mostly CO on transition metals, and amines and ethers on group 13), ωB97M-V is off by a mean of 13 kJ/mol (12%), and misses the marks that were set beforehand. Its changes between like molecules are 52% off, and 23 of the 27 clear ones have the right sign. The other methods' mean errors are PBE0-D3(BJ) 14% (a miss), r²SCAN-D4 17% (a miss), ωB97M(2) 27% (a miss), CCSD(T) 9.9% on 18. CCSD(T)'s leaves out 2 cases with a free Cu atom or opposed spins, withheld by a rule made after this check showed that such values can be far off.", "check_of_the_search": "Of 139 random reactions that were searched again, with 2.5 times the effort and other random starts, 0 of 263 species and 2 of 32 saddles came out over 4 kJ/mol lower. The largest fall in a barrier was 41 kJ/mol (13%). The reaction enthalpies moved by a mean of 0.1 kJ/mol (0.04%). That leaves out 1 whose repeat hadn't ended.", "products_less_reactants": {"enthalpy_at_298_K_kJ_per_mol": {"ωB97M-V": 55.4, "PBE0-D3(BJ)": 54.3, "r²SCAN-D4": 54.5, "ωB97M(2)": 55.1}, "agreement": "The 4 values agree on its sign. They span 1 kJ/mol, or 2% of ωB97M-V's.", "its_parts_kJ_per_mol": {"ωB97M-V electronic energy": 60.7, "spin–orbit shift": 0.0, "PBE0-D3(BJ) zero-point energy": -2.9, "heating to 298 K": -2.5}, "PBE0-D3(BJ)_entropy_at_298_K_J_per_mol_K": 149, "ωB97M-V_Gibbs_energy_at_1_bar_kJ_per_mol": {"298 K": 11, "500 K": -22, "700 K": -54}, "D3(BJ)_dispersion's_part_of_PBE0's_value_kJ_per_mol": 27.0}, "the_broken_bond_in_PBE0-D3(BJ)": {"ligand": "SMe2", "distances_Å": {"Cu–S": 2.649}, "bond_order": 0.13, "relaxed_force_constant_N_per_m": 25, "ligand's_intrinsic_charge_e": 0.06, "ligand's_Bader_charge_e": 0.1, "electronic_energy_to_part_the_unrelaxed_fragments_kJ_per_mol": 70, "their_relaxation_afterwards_kJ_per_mol": {"the rest": -10, "the ligand": -1}}, "ceilings_on_the_rate": {"method": "A rough ceiling, as no path was searched: the equilibrium constant, times the rate at which the two products would rejoin if every collision of hard spheres 5 Å across did so, and at most kT/h. A barrier to rejoining, a change of spin or the need to line up makes the real rate lower, perhaps by powers of ten. It's the forward rate alone, in the high-pressure limit, so a small molecule at a reactor's pressure can be far slower, and a surface far faster. The rates aren't checked against measurements, and an error of 10 kJ/mol changes one 8-fold at 300 °C. The methods share their entropies, whose error can be tenfold too, and isn't in the spread.", "200 °C": {"log10_of_the_rate_per_s": {"ωB97M-V": 11.6, "PBE0-D3(BJ)": 11.8, "r²SCAN-D4": 11.7, "ωB97M(2)": 11.7}, "spread_across_methods_in_powers_of_ten": 0.1, "in_ωB97M-V": {"set_by": "the products' parting", "ΔH_kJ_per_mol": 52, "log10_of_the_prefactor_of_exp(−ΔH/RT)_per_s": 17.4}}, "300 °C": {"log10_of_the_rate_per_s": {"ωB97M-V": 12.7, "PBE0-D3(BJ)": 12.9, "r²SCAN-D4": 12.8, "ωB97M(2)": 12.8}, "spread_across_methods_in_powers_of_ten": 0.1, "in_ωB97M-V": {"set_by": "the products' parting", "ΔH_kJ_per_mol": 51, "log10_of_the_prefactor_of_exp(−ΔH/RT)_per_s": 17.4}}, "400 °C": "In every method it's at the cap that kT/h sets, 10^13.1 per s, so the energies don't limit it."}, "species": [{"species": "Cu(hfac)2(SMe2)", "name": "(dimethyl sulfide)bis(hexafluoroacetylacetonato)copper", "formula": "C12H8CuF12O4S", "spin": "doublet", "⟨S²⟩_in_ωB97M-V": 0.752, "starts_relaxed": {"by the learned potential": 48, "by DFT, until clearly higher": 3}, "in_PBE0-D3(BJ)": {"bonds_to_the_centre": [{"ligand": "hfac", "count": 2, "binds": "by 2 of its 2 possible donor atoms", "distances_Å": {"Cu–O": [1.937, 1.938]}, "sum_of_those_bonds'_orders": 0.53, "ligand's_intrinsic_charge_e": -0.67}, {"ligand": "SMe2", "count": 1, "distances_Å": {"Cu–S": 2.649}, "bond_order": 0.13, "relaxed_force_constant_N_per_m": 25, "ligand's_intrinsic_charge_e": 0.06}], "angles_degrees": {"O–Cu–O": [87, 91, 92, 168, 171], "O–Cu–S": [91, 96, 97]}, "centre's_charge_e": {"intrinsic": 1.3, "Bader": 1.26}, "centre's_intrinsic_spin_population": 0.72, "dipole_moment_D": 2.8, "highest_filled_level_eV": -7.11, "orbital_gap_eV": 3.99, "zero_point_energy_kJ_per_mol": 557.9, "entropy_at_298_K_J_per_mol_K": 849, "strongest_harmonic_infrared_bands_[cm⁻¹,km/mol]": [[1200, 609], [1240, 1024], [1280, 911], [1594, 388], [1704, 869]], "atoms_Å": "Cu 0.000 0.000 0.000; F -3.064 -1.814 2.975; C -3.111 -2.269 1.724; F -4.391 -2.475 1.410; F -2.484 -3.442 1.682; C -2.426 -1.270 0.776; O -1.218 -1.094 1.037; C -3.183 -0.673 -0.229; C -2.623 0.284 -1.066; C -3.507 0.939 -2.139; F -4.766 0.506 -2.103; F -3.015 0.665 -3.351; F -3.520 2.260 -1.986; O -1.445 0.707 -1.079; H -4.222 -0.932 -0.337; F 4.145 3.132 -0.777; C 2.927 2.806 -1.209; F 2.166 3.895 -1.164; F 3.034 2.425 -2.485; C 2.292 1.672 -0.388; O 1.133 1.387 -0.761; C 3.037 1.079 0.624; C 2.509 0.030 1.371; C 3.384 -0.621 2.456; F 3.629 -1.892 2.126; F 2.759 -0.607 3.627; F 4.557 -0.005 2.604; O 1.382 -0.498 1.267; H 4.032 1.435 0.833; C 0.643 -0.790 -3.301; S 0.563 -1.826 -1.835; C 2.310 -2.132 -1.552; H 1.218 0.114 -3.104; H 1.075 -1.348 -4.131; H -0.379 -0.508 -3.548; H 2.860 -1.195 -1.469; H 2.724 -2.735 -2.359; H 2.393 -2.680 -0.615"}}, {"species": "Cu(hfac)2", "name": "bis(hexafluoroacetylacetonato)copper", "formula": "C10H2CuF12O4", "spin": "doublet", "⟨S²⟩_in_ωB97M-V": 0.752, "starts_relaxed": {"by the learned potential": 32, "by DFT, until clearly higher": 3}, "in_PBE0-D3(BJ)": {"bonds_to_the_centre": [{"ligand": "hfac", "count": 2, "binds": "by 2 of its 2 possible donor atoms", "distances_Å": {"Cu–O": [1.911, 1.911]}, "sum_of_those_bonds'_orders": 0.57, "ligand's_intrinsic_charge_e": -0.65}], "angles_degrees": {"O–Cu–O": [88, 92, 180]}, "centre's_charge_e": {"intrinsic": 1.3, "Bader": 1.28}, "centre's_intrinsic_spin_population": 0.69, "dipole_moment_D": 0.0, "highest_filled_level_eV": -8.12, "orbital_gap_eV": 4.75, "zero_point_energy_kJ_per_mol": 356.3, "entropy_at_298_K_J_per_mol_K": 715, "strongest_harmonic_infrared_bands_[cm⁻¹,km/mol]": [[1210, 984], [1241, 1064], [1278, 992], [1544, 457], [1695, 914]], "atoms_Å": "Cu 0.000 0.000 0.000; F -4.083 0.691 1.952; C -4.118 0.530 0.632; F -5.036 1.362 0.139; F -4.506 -0.715 0.370; C -2.723 0.782 0.035; O -1.848 0.007 0.487; C -2.563 1.794 -0.903; C -1.314 2.043 -1.458; C -1.168 3.169 -2.495; F -0.293 4.074 -2.063; F -0.723 2.670 -3.646; F -2.323 3.790 -2.732; O -0.235 1.451 -1.221; H -3.410 2.387 -1.202; F 0.293 -4.092 2.025; C 1.162 -3.189 2.472; F 2.317 -3.809 2.710; F 0.708 -2.704 3.625; C 1.311 -2.052 1.448; O 0.232 -1.460 1.210; C 2.563 -1.794 0.903; C 2.726 -0.773 -0.025; C 4.124 -0.511 -0.609; F 5.040 -1.346 -0.119; F 4.507 0.732 -0.328; F 4.098 -0.655 -1.931; O 1.851 0.003 -0.475; H 3.410 -2.388 1.201"}}, {"species": "Me2S", "name": "dimethyl sulfide", "formula": "C2H6S", "smiles": "CSC", "spin": "singlet"}], "run_times": ["search over shapes, conformers and spins, with the learned potential OrbMol-v2, 3 runs (9 to 38 atoms): 14 to 500 s each on 4 vCPUs (AMD EPYC).", "PBE0-D3(BJ) relaxations and vibrations, in the DFT code (38 atoms): 1,512 s on 32 vCPUs (AMD EPYC).", "single points in four functionals, with PBE0's charges and bond orders, in the DFT code (38 atoms): 609 s on 32 vCPUs (AMD EPYC).", "PBE0-D3(BJ) relaxations and vibrations, in the DFT code (29 atoms): 4,206 s on 16 vCPUs (AMD EPYC).", "single points in four functionals, with PBE0's charges and bond orders, in the DFT code (29 atoms): 487 s on 16 vCPUs (AMD EPYC).", "PBE0-D3(BJ) relaxations and vibrations, in the DFT code (9 atoms): 12 s on 4 vCPUs (AMD EPYC).", "single points in four functionals, with PBE0's charges and bond orders, in the DFT code (9 atoms): 29 s on 4 vCPUs (AMD EPYC).", "PBE0-D3(BJ) single points of the two unrelaxed fragments, in the DFT code (29 atoms): 53 s on 16 vCPUs (AMD EPYC)."]}